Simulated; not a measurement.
{"formula": "NaTiBr4", "space_group": "P2/m", "property": "magnetic ground state among collinear orders", "method": {"name": "r²SCAN+U+rVV10 (U = 1.4 eV on Ti)", "program": "dft", "known_error": "On oxides and halides with a U in our tests, it told rightly whether a magnet has a net moment or is an antiferromagnet in 158 of 184, missed measured ordered moments by 0.3 μB on average, and gave an order to 10 of 11 that really have none. Its competing phases and elements may have used any of our builds. Put on one zero, their energies agreed within 0.13 meV per atom in nine of ten, but about one magnetic run in fifty ended in another state."}, "notes": ["The moments are spins alone, and a site's is that within a sphere whose radius is about 0.4 of its atom's shortest bond.", "In our tests on five chlorides and bromides, the gap in r²SCAN with a U was up to 1.5 eV too narrow.", "A U can give moments to a compound with one d electron that really has none, as it does the metal SrVO₃, and VO₂, whose ions really pair."], "caution": "Some of these results are doubtful; see the notes after them.", "values": {"magnetic_order": "ferromagnetic", "kind_of_order_is_decided_in_this_method": false, "net_moment_μB_per_formula_unit": 1.0, "magnetisation_T": 0.069, "site_moments_μB": {"Ti": 0.89}, "list_of_orders": [{"order": "spins opposed in none of the Ti–Ti pairs at 3.91 Å, none at 6.17 Å and all at 7.04 Å", "energy_meV_per_magnetic_atom": 0.0}, {"order": "spins opposed in none of the Ti–Ti pairs at 3.91 Å, none at 6.17 Å and half at 7.04 Å", "energy_meV_per_magnetic_atom": 0.0}, {"order": "parallel spins", "energy_meV_per_magnetic_atom": 0}, {"order": "spins opposed in none of the Ti–Ti pairs at 3.91 Å, half at 6.17 Å and none at 7.04 Å", "energy_meV_per_magnetic_atom": 0.0}, {"order": "spins opposed in all of the Ti–Ti pairs at 3.91 Å, none at 6.17 Å and all at 7.04 Å", "energy_meV_per_magnetic_atom": 6.2}]}, "structure": {"cell": {"a": 6.166, "b": 3.91, "c": 7.045, "beta": 91.65}, "sites": [["Na", "1a", 0, 0, 0], ["Ti", "1f", 0, 0.5, 0.5], ["Br", "2m", 0.2383, 0, 0.3586], ["Br", "2n", 0.2464, 0.5, 0.7949]], "relaxed_in": "r²SCAN+U+rVV10 (U = 1.4 eV on Ti)", "starting_structure": "a calculated one from the Alexandria database"}, "ground_state": {"method": "r²SCAN+U+rVV10", "program": "dft", "energy_above_hull_meV_per_atom": 15}, "notes_on_the_results": {"notes": ["By their coarse meshes of k-points, the list's energies can be several meV off.", "The magnetic order is undecided, since the lowest states are too close to rank with confidence. One of them has opposed spins and no net moment, and the values are for another.", "This is the lowest state found from 17 collinear starts. The list's distances and energies, per Ti, are from rougher runs with fewer k-points, on the structure relaxed from parallel spins. With the full k-points, and relaxed only where that promised a gain, the best other state lies within 0.1 meV per Ti of it. In the rougher runs, an opposed order at +2.4 meV per Ti has a gap in r²SCAN+U+rVV10 that is 0.07 eV wider than parallel spins'. The list leaves out further states, from 0.0 up.", "The electrons with a U may settle in several states, and this is the lowest that a search found in this cell."]}}